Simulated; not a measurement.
{"formula": "As2Se2S", "space_group": "C2/m", "property": "point defect", "of": {"defect": "As vacancy", "site": ["As", "4i", 0.1076, 0, 0.4223]}, "method": {"name": "r²SCAN+rVV10 supercell at one k-point, searched from several starting structures in PBEsol, corrected for its size, and set against HSE06's band edges", "program": "VASP 6.6.1, with our DFT code for the band edges and the permittivity, and pydefect 0.10.1 for the correction", "known_error": "This sort of defect wasn't checked systematically, but donors' levels deeper than 0.1 eV were 0.4 eV from measured ones on average, and anion vacancies' 0.6 eV; formation energies were 0.5 eV off for Schottky and Frenkel pairs, nearly all in halides, and a like calculation of neutral oxygen vacancies was 0.8 eV off."}, "notes": ["Charges from +1 to −3 were calculated, in a supercell of 50 atoms whose images lie 9.5 Å apart. There, at one mean-value k-point, away from Γ, VASP relaxed 23 defect structures with PBEsol, and then, with r²SCAN+rVV10, the best at each charge that the defect held. A relaxation stops, often at its first step in the second functional, once it is predicted to gain under 4 meV more in the first or 8 meV in the second, and that gain is counted. One that runs out of steps may have up to 50 meV left. The size correction (after Kumagai and Oba) uses a static permittivity of 11 to 180 by axis. Of two sites it is on the one that is lowest at a charge of −3, by 0.11 eV in PBEsol. Its other charges were started only there, and on another site its levels may differ.", "At a charge of −1 or above, the vacancy's holes can bond the anions around it in many ways. So further starting structures brought those anions together, or moved one towards the empty site. The most promising new structures, if any, were also relaxed in r²SCAN+rVV10, and count where it finds them clearly lower. A still lower one isn't ruled out.", "Only the nearest neighbours are listed, so longer bonds may be left out."], "caution": "Some of these results are doubtful; see the notes after them.", "structure": {"cell": {"a": 13.73, "b": 3.672, "c": 9.455, "beta": 95.85}, "sites": [["As", "4i", 0.1076, 0, 0.4223], ["As", "4i", 0.2938, 0, 0.8689], ["Se", "4i", 0.2672, 0, 0.3302], ["Se", "4i", 0.4758, 0, 0.7204], ["S", "4i", 0.1431, 0, 0.9568]], "relaxed_in": "r²SCAN+rVV10", "starting_structure": "a calculated one, made by putting other elements into a structure from the Materials Project or the Crystallography Open Database and relaxing it with the learned potential PET-OMat"}, "values": {"host_band_gap_eV": 1.11, "stable_charges": [1, -3], "further_charges_may_be_stable": true, "transition_levels": [{"charges": "+1/-3", "above_valence_band_eV": 0.43, "below_conduction_band_eV": 0.68}], "formation_energy_with_fermi_level_at_valence_band_top_eV": {"+1": 0.19, "0": 0.98, "-1": 1.14, "-3": 1.91}, "formation_energy_with_fermi_level_in_mid_gap_eV": 0.24, "growth_for_these_energies": {"favours_the_defect": "most", "chemical_potentials_from_elements_at_0_K_eV": {"As": -0.34}, "in_equilibrium_with": ["the phases into which the crystal would decompose, in its place", "elemental Se", "solid As₂Se₃ from the Materials Project"]}, "opposite_growth": {"chemical_potentials_from_elements_at_0_K_eV": {"As": -0.04}, "in_equilibrium_with": ["the phases into which the crystal would decompose, in its place", "solid As₂Se₃ from the Materials Project", "solid As₂SeS₂ from our own calculations", "solid As₄S₄ from the Materials Project"], "adds_to_formation_energy_eV": 0.3}, "capture_of_a_carrier": {"charge_before": 0, "captures": "hole", "zero_phonon_line_eV": 0.79, "relaxation_energy_eV": 0.66, "mean_phonon_energy_meV": 9, "huang_rhys_factor": 77.4, "classical_barrier_to_nonradiative_capture_eV": 0.01, "emission_peak_if_radiative_eV": null, "emission_width_at_300_K_eV": null}}, "ground_state": {"method": "r²SCAN+rVV10", "program": "our DFT code", "energy_above_hull_meV_per_atom": 36, "magnetic_order": "none"}, "notes_on_the_results": {"notes": ["Aligned by the mean electrostatic potential, HSE06's valence-band top lies 0.15 eV below r²SCAN+rVV10's, and its conduction-band bottom 0.18 eV above r²SCAN+rVV10's, whose gap is 0.77 eV with the supercell's settings. Unless it is said below, a deep level stays put while those edges move, so its depth changes by that edge's shift.", "The level (+1/−3) takes more than one electron at once (negative U), and there the charge 0 lies 0.36 eV higher, −1 lies 0.10 eV higher and −2 lies 0.40 eV higher by a hydrogen-like estimate.", "At a charge of −3, its 3 nearest Se (at first 2.44 to 2.49 Å away) move by under 0.05 Å on average. At a charge of +1, one Se atom nearby moves 2.3 Å, into the empty site, and then has 2 Se at 2.37 Å.", "At a charge of −1 it or the atoms near it can rearrange, but the best such structure that was found misses being stable by 0.10 eV where it comes nearest: one Se atom nearby moves 1.4 Å towards the site, and then has 1 Se at 2.35 Å and 1 As at 2.50 Å.", "These energies put the crystal 36 meV per atom above its competing phases of other formulas, so it is taken as level with them, which narrows the chemical potentials' range or fixes them.", "At a charge of 0 the defect can capture a hole from the valence-band top, which frees 0.79 eV. The atoms then move, by 7.7 amu^½ Å in mass-weighted distance, and give 0.66 eV to phonons, so the emission peaks at 0.12 eV. Of that relaxation, 0.06 eV is the correction for the cell's size, mostly for the ions' polarisation beyond it. The motion and its forces are only those within the cell. By the forces that set off that motion, the phonons' mean energy is 9 meV, and so the Huang–Rhys factor is 77. That makes the band 0.18 eV wide at half its height in the cold, and 0.44 eV at 300 K. The two states' parabolas cross 0.01 eV up, which is the classical barrier to capture without light. Any error in HSE06's gap passes into these energies. This capture is at the level (+1/0), 0.79 eV above the valence-band top and 0.32 eV below the conduction-band bottom. That isn't among the levels above, since the state at a charge of 0 misses being stable by 0.36 eV where it comes nearest. In that state, with one unpaired electron and 58% of the atoms' spin on one As, one Se atom nearby moves 2.3 Å, into the empty site, and then has 2 Se at 2.37 Å. Stiff modes rule the phonons' mean energy, so the Huang–Rhys factor is a lower bound. By these energies so much of what the capture frees goes to phonons that it would hardly give light, so its peak and width are only for information. In our tests in GaN, this method's emission peaks were 0.15 to 0.9 eV too low.", "With the Fermi level less than 0.47 eV below the conduction-band bottom its energy is below zero, so it would form until it had pushed the Fermi level back.", "The remaining notes are on the crystal's structure and ground state.", "Another structure of this formula, one from our own calculations in space group P1, whose strongest bonds, judged by their lengths, form layers, lies 34 meV per atom below the crystal.", "At its size, the gap in r²SCAN+rVV10 is typically 20 to 40% too narrow, by our tests, and can be under half the real one."]}, "run_times": {"this_property": ["Our DFT code, r²SCAN single point, 2 runs (10 atoms): 9 s (40 k-points) and 16 s (160 k-points) on 4 vCPUs (AMD EPYC).", "Our DFT code, r²SCAN single point with band energies (10 atoms, 108 k-points, bands at 159 k-points): 14 s on 16 vCPUs (AMD EPYC).", "Our DFT code, r²SCAN single point with band energies, 4 runs (10 atoms): from 14 s (108 k-points, bands at 20 k-points) to 19 s (96 k-points, bands at 4 k-points) on 4 vCPUs (AMD EPYC), summing to 66 s.", "Our DFT code, HSE06 single point with band energies (10 atoms, 81 k-points, bands at 10 k-points): 3.9 min on 16 vCPUs (AMD EPYC).", "Our DFT code, r²SCAN DFPT Γ-point phonons, permittivity and Born charges with their ground state (10 atoms, 108 k-points, 525-point k-mesh for the density and further k-points of its own for the field's response): 4.3 min on 16 vCPUs (AMD EPYC).", "Our DFT code, r²SCAN DFPT Γ-point phonons with their ground state (10 atoms, 432 k-points): 2.0 min on 16 vCPUs (AMD EPYC).", "pydefect, finite-size charge corrections, 26 runs: 3 to 4 s each on 4 vCPUs (AMD EPYC), summing to 93 s.", "Its runs, timed or not, include those on the perfect crystal, and any on an element, but not those behind its hull of competing phases."]}}